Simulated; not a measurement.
{"formula": "Cu2VO5", "space_group": "Pnnm", "property": "refractive index and optical absorption", "method": {"name": "r²SCAN by independent particles, moved to HSE06's gap, without excitons, local fields, phonons or spin–orbit coupling", "program": "dft", "known_error": "We have no test on magnets, and in our tests on 54 other crystals with direct gaps over 1.2 eV, it missed the refractive index measured below the gap by 3% on average."}, "notes": ["HSE06 can hold up moments and open a false gap in a compound of more than divalent copper that is really a metal.", "The onsets share the error of HSE06's gap. In our tests on nine magnetic oxides of copper, HSE06's gap was always wider than the measured one, by 1.4 eV on average.", "Coordinates of k are in the reciprocal axes of the conventional cell.", "The remaining notes are on the crystal's structure and ground state.", "r²SCAN can choose the wrong magnetic order, or give one to a crystal that really has none."], "caution": "Some of these results are doubtful; see the notes after them.", "structure": {"cell": {"a": 8.072, "b": 9.13, "c": 5.629}, "sites": [["Cu", "4e", 0, 0, 0.248], ["Cu", "4g", 0.3557, 0.1005, 0], ["V", "4g", 0.2685, 0.7449, 0], ["O", "4g", 0.1259, 0.07, 0], ["O", "4g", 0.3705, 0.5712, 0], ["O", "4g", 0.4069, 0.8947, 0], ["O", "8h", 0.1501, 0.7548, 0.2415]], "relaxed_in": "r²SCAN", "starting_structure": "a calculated one from the Alexandria database"}, "values": {"refractive_index_at_long_wavelengths": 2.83, "electronic_permittivity": 8.01, "refractive_index_at_589_nm": 3.23, "refractive_index_at_589_nm_by_polarisation": {"along a": 3.59, "along b": 2.69, "along c": 3.77}, "birefringence_at_long_wavelengths": 0.811, "birefringence_at_589_nm": 1.074, "abbe_number": null, "onset_of_direct_absorption_at_1_per_μm_eV": 1.63, "onset_above_band_gap_eV": 0.05, "onset_of_direct_absorption_at_10_per_μm_eV": 1.65, "direct_absorption_at_589_nm_per_μm": 52, "efficiency_of_an_ideal_solar_cell_0.5_μm_thick_by_direct_absorption_percent": 29.0}, "ground_state": {"method": "r²SCAN", "program": "dft", "energy_above_hull_meV_per_atom": 53, "magnetic_order": "antiferromagnetic"}, "notes_on_the_results": {"notes": ["Every transition is moved up by 1.18 eV, which makes the least direct gap 1.63 eV, as in HSE06. The band gap in HSE06 is 1.57 eV, and without phonons nothing is absorbed between the two.", "The transition across r²SCAN's least direct gap, at a point near k = (0.5, 0.01, 0.3), is weak: its Kane energy 2|p|²/m is 0.04 eV, as a mean over polarisations (0.12 along a, 0.00 along b and 0.00 along c). No transition at that point up to 3.0 eV higher has a mean Kane energy of 1 eV. But absorption is strong just above that gap, so the transition across the least direct gap doesn't describe the edge.", "Up to 9 eV, the mean ε₂, smoothed, has peaks of 13 at 2.1 eV and 5.7 at 5.0 eV.", "Light of 589 nm lies above the direct gap, so the index there is the real part of a complex one, which we haven't tested and which can change fast with the wavelength. The mean index doesn't rise from 656 nm to 486, where it is 3.87 and 2.20, so it has no Abbe number.", "Sunlight (AM1.5G) offers 26.4 mA/cm² above the band gap of 1.57 eV, of which a film 500 nm thick on a mirror, with no reflection at its front, absorbs 24.7 by direct transitions. With only the radiative loss of a perfect absorber with that gap, a film's efficiency would be 29.0%. That is as uncertain as the absorption near the edge.", "The shift exceeds the gap that it corrects, so the strength of the absorption near the edge is uncertain. Where that absorption is strong, the index is uncertain too, even at long wavelengths. In a magnet one shift for all transitions is crude, and those within an ion's own shell, which colour many such crystals, are missing.", "The remaining notes are on the crystal's structure and ground state.", "Without a U, the gap in r²SCAN of a compound with moments on an open d shell can be several times too narrow."]}, "run_times": {"this_property": ["HSE06 single point with band energies (32 atoms, 24 k-points, bands at 8 k-points, spin-polarised): 3.3 min on 32 vCPUs (AMD EPYC).", "r²SCAN single point with independent-particle optics, 2 runs (32 atoms, 90 k-points, spin-polarised): 2.5 min (1 k-point for the optics, 57 empty bands) and 26 min (111 empty bands) on 16 vCPUs (AMD EPYC).", "Together these used 9.4 vCPU-hours."]}}